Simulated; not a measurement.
{"formula": "K2MnBr5", "space_group": "I4mm", "property": "magnetic ground state among collinear orders", "method": {"name": "r²SCAN+U+rVV10 (U = 1.7 eV on Mn)", "program": "dft", "known_error": "On oxides and halides with a U in our tests, it told rightly whether a magnet has a net moment or is an antiferromagnet in 158 of 184, missed measured ordered moments by 0.3 μB on average, and gave an order to 10 of 11 that really have none. Its competing phases and elements may have used any of our builds. Put on one zero, their energies agreed within 0.13 meV per atom in nine of ten, but about one magnetic run in fifty ended in another state."}, "notes": ["The moments are spins alone, and a site's is that within a sphere whose radius is about 0.4 of its atom's shortest bond.", "A label such as Br2 counts that element's sites, in the structure's order.", "In our tests on five chlorides and bromides, the gap in r²SCAN with a U was up to 1.5 eV too narrow."], "caution": "Some of these results are doubtful; see the notes after them.", "structure": {"cell": {"a": 7.636, "c": 9.046}, "sites": [["K", "4b", 0, 0.5, 0], ["Mn", "2a", 0, 0, 0.2132], ["Br", "2a", 0, 0, 0.9393], ["Br", "8c", 0.2271, 0.2271, 0.2557]], "relaxed_in": "r²SCAN+U+rVV10 (U = 1.7 eV on Mn)", "starting_structure": "a calculated one from the Alexandria database"}, "values": {"magnetic_order": "ferromagnetic", "kind_of_order_is_decided_in_this_method": true, "net_moment_μB_per_formula_unit": 4.0, "magnetisation_T": 0.18, "site_moments_μB": {"Mn": 4.0, "Br2": -0.06}, "list_of_orders": [{"order": "parallel spins", "energy_meV_per_magnetic_atom": 0}, {"order": "spins opposed in 1/4 of the Mn–Mn pairs at 7.04 Å", "energy_meV_per_magnetic_atom": 11.9}, {"order": "spins opposed in half of the Mn–Mn pairs at 7.04 Å", "energy_meV_per_magnetic_atom": 24}, {"order": "spins opposed in all of the Mn–Mn pairs at 7.04 Å", "energy_meV_per_magnetic_atom": 45}]}, "ground_state": {"method": "r²SCAN+U+rVV10", "program": "dft", "energy_above_hull_meV_per_atom": 71}, "notes_on_the_results": {"notes": ["By their coarse meshes of k-points, the list's energies can be several meV off.", "This is the lowest state found from four collinear starts. The list's distances and energies, per Mn, are from rougher runs with fewer k-points, on the structure relaxed from parallel spins. With the two compared states relaxed and with the full k-points, the best other state of short period (spins opposed in half of the pairs at 7.04 Å) lies 22 meV per Mn higher. An order that turns over less often, as with two layers up and two down, or unevenly, as with one spin in four, lies closer to parallel spins, at +11.9 meV per Mn with the full k-points, but isn't counted as the best other state.", "The electrons with a U may settle in several states, and this is the lowest that a search found in this cell."]}}